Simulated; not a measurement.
{"material": "amorphous Al₃₂B₃₁Si₂₅Zr₁₂ oxide", "nominal_atomic_percent": {"Al": 11.92, "B": 11.55, "O": 62.76, "Si": 9.31, "Zr": 4.47}, "how_its_cells_were_made": "The learned potential PET-MAD-S 1.6 cooled 6 melts of about 102 atoms (starting temperature 4000 to 4400 K) at 110 to 120 K/ps, with its pressure corrected to DFT's, to 45% of their starting temperature, and then to 300 K in a few ps. VASP, in r²SCAN+rVV10 without spin, then relaxed each glass's atoms and volume at 0 K. Springs kept the hot anions from pairing. So fast a quench leaves more disorder than a real glass has, and the composition may really crystallise or unmix.", "cell": "Number 5 of 6. One cell's values scatter about the glass's.", "atoms_in_the_cell": {"Al": 12, "B": 12, "O": 64, "Si": 9, "Zr": 5}, "structure": {"method": "A learned potential's quench, last relaxed in r²SCAN+rVV10 by our DFT code.", "cubic_cell_side_angstrom": 10.815, "positions_angstrom": {"Al": [[7.81, 10.19, 6.09], [9.05, 4.27, 2.12], [8.9, 5.36, 5.12], [3.12, 5.66, 4.63], [0.39, 3.38, 10.24], [4.84, 2.22, 10.26], [8.81, 0.01, 2.64], [9.34, 8.5, 4.56], [4.47, 5.62, 1.79], [9.62, 8.24, 1.3], [0.53, 3.19, 7.55], [0.24, 6.19, 3.49]], "B": [[1.26, 9.03, 10.79], [3.12, 4.24, 10.66], [1.56, 3.48, 3.72], [4.45, 7.91, 3.35], [10.56, 5.78, 0.63], [6.87, 4.26, 2.05], [1.33, 6.83, 9.81], [7.0, 0.84, 0.35], [7.63, 10.61, 8.98], [4.68, 9.76, 1.91], [2.69, 2.62, 5.84], [2.12, 7.63, 7.82]], "O": [[6.78, 0.1, 10.0], [8.09, 5.48, 9.3], [8.99, 10.79, 9.15], [7.74, 8.44, 5.37], [8.32, 3.24, 7.9], [0.13, 1.83, 0.45], [0.65, 2.11, 8.92], [1.84, 6.51, 8.61], [4.45, 5.68, 7.86], [4.23, 10.4, 0.79], [5.49, 7.42, 6.3], [3.92, 6.46, 3.25], [8.15, 3.64, 5.28], [9.34, 9.08, 2.85], [4.36, 8.48, 2.03], [6.19, 1.94, 0.49], [0.61, 10.78, 7.63], [0.98, 3.0, 2.6], [0.95, 8.3, 7.49], [1.63, 4.87, 3.9], [9.25, 5.48, 6.83], [3.63, 8.69, 4.23], [10.47, 4.26, 8.74], [2.34, 6.88, 5.58], [3.22, 1.71, 10.67], [2.15, 2.6, 4.59], [5.39, 10.54, 2.8], [1.9, 7.88, 10.54], [1.25, 7.63, 3.37], [10.26, 0.89, 2.85], [5.82, 1.82, 4.44], [2.15, 3.49, 6.86], [1.4, 9.48, 5.27], [7.1, 10.27, 7.77], [10.31, 2.58, 6.31], [5.93, 3.31, 6.66], [7.64, 3.34, 2.74], [0.18, 6.27, 10.27], [8.2, 7.97, 0.41], [5.89, 7.66, 8.89], [5.37, 6.36, 0.57], [9.89, 6.89, 4.68], [4.28, 3.9, 9.9], [1.87, 10.25, 10.4], [3.19, 4.67, 1.12], [3.73, 1.89, 6.28], [5.91, 10.41, 5.56], [10.28, 4.43, 0.75], [1.95, 0.58, 1.91], [7.9, 1.23, 6.31], [5.04, 1.9, 8.55], [9.75, 9.63, 5.94], [5.61, 4.44, 2.56], [3.4, 8.11, 7.75], [7.65, 5.07, 1.27], [7.16, 5.88, 4.83], [1.93, 4.12, 10.04], [10.77, 9.22, 0.32], [9.81, 4.81, 3.57], [7.77, 10.81, 4.04], [4.26, 4.5, 5.23], [7.96, 0.46, 1.23], [5.84, 7.84, 3.71], [10.36, 6.61, 1.71]], "Si": [[6.51, 7.39, 5.07], [6.15, 0.27, 4.07], [2.86, 0.36, 0.59], [0.62, 1.53, 2.0], [8.96, 4.73, 8.22], [0.48, 9.57, 6.59], [8.71, 2.63, 6.44], [4.83, 7.26, 7.77], [2.16, 8.2, 4.6]], "Zr": [[6.93, 6.75, 10.38], [6.14, 3.84, 4.63], [4.21, 3.8, 7.68], [5.72, 1.27, 6.79], [0.04, 0.34, 9.48]]}}, "density": {"method": "The volume that VASP's r²SCAN+rVV10 gave after the learned potential's quench.", "known_error": "It was 4% from the measured density (root mean square) in 45 oxide glasses and dense films.", "g_per_cm3": 2.87}, "thermal_conductivity": {"method": "Calculated by the harmonic theory of Allen and Feldman, in r²SCAN+rVV10 without spin, by our plane-wave PAW DFT code. That relaxed the cell's atoms again at its volume, to 0.003 eV/Å, and found its force constants by perturbation theory, at 500 eV and Γ. They were interpolated to 4×4×4 wavevectors, with the long-ranged forces of the Born charges. A mode's diffusivity sums its couplings to the others by the heat flux, and we gave that sum's delta function a Gaussian's standard deviation of 1.6 meV, which is four spacings of the lower half of the modes. The modes have Bose–Einstein statistics, and the structure is frozen at every temperature. Anharmonicity, the long free paths of sound waves, any electrons' heat and a film's interfaces are left out.", "known_error": "It usually reads low, and it failed its check on films. For about 55 bulk oxide glasses at room temperature, it gave a median 0.8 of the measured value, and 0.65 to 1.1 for eight in ten. About a quarter of those were measured as diffusivities, which we multiplied by our own heat capacities. For 19 oxide and nitride films the median was 0.8 too, but that range was 0.5 to 1.6, and it predicted the changes between one laboratory's films no better than assuming none. In–Zn and In–Ga–Zn oxides read 0.45 to 0.75, and no oxide of Hf or Zr could be checked. Other temperatures are nearly unchecked, and the cold values can be much lower still, as Si₃N₄'s was at 100 K.", "at_300_k_w_per_m_k": 0.809, "along_x_y_and_z_at_300_k_w_per_m_k": [0.868, 0.706, 0.853], "by_temperature_w_per_m_k": {"100 K": 0.385, "150 K": 0.546, "200 K": 0.662, "250 K": 0.746, "300 K": 0.809, "400 K": 0.893, "500 K": 0.944, "600 K": 0.978}}, "dielectric_response": {"method": "Perturbation theory in r²SCAN+rVV10 by our DFT code, on a shifted 2×2×2 mesh, with the ions' part from the harmonic modes at Γ. One soft mode can dominate that part in a cell.", "known_error": "These weren't themselves checked against measurements. In 356 oxide cells both constants were a median 2% above those of a method in VASP, whose static constant erred by about 25% against measured oxides. That one was 1.6 to 1.8 times too high for five of nine films with much La or Zr, and only 0.4 to 0.6 of the four highest measured constants, those of Nb₂O₅, SrTa₂O₆, LaLuO₃ and a bismuth borate.", "electronic_dielectric_constant": 2.66, "static_dielectric_constant": 6.39, "mean_born_charges_e": {"Al": 2.83, "B": 2.28, "O": -1.76, "Si": 3.28, "Zr": 4.29}}, "run_times": ["r²SCAN+rVV10 relaxation, perturbation theory with a field and Allen–Feldman sums in our DFT code (102 atoms): 400 s on 16 vCPUs (AMD EPYC)."]}